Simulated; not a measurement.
{"formula": "Mg2NiTa2O8", "space_group": "C2/c", "property": "lattice thermal conductivity", "of": {"temperature_K": 600}, "method": {"name": "the phonons' Boltzmann equation with three-phonon, four-phonon and isotope scattering but none by spins, and wave-like tunnelling between branches, on forces from r²SCAN+U", "program": "The DFT code, phono3py 4.13 and FourPhonon 1.3, with our own scripts for the force constants", "known_error": "In our test of r²SCAN near 300 K on 44 crystals that are bonded in three dimensions, it lay typically 13% above single crystals' measured values and 50% above polycrystals', and one in ten was off by a factor of 2. None of those was a metal or a magnet, or held hydrogen."}, "notes": ["The crystal is taken as perfectly ordered, and any mixing of its elements on one kind of site, as in a solid solution, would usually lower the conductivity, and greatly if their masses differ widely.", "The conductivity is a mean over directions, for the perfect lattice as it is at 0 K, whether or not that survives to this temperature.", "The force constants were fitted to the forces in 70 randomly displaced supercells, with Born charges found by perturbation theory with PBEsol+U, on the crystal as relaxed in that, with a U of 6.2 eV on Ni.", "The forces are those of the ferromagnetic state that was calculated, at 0 K. Heat that the spins carry is left out, and so is their scattering of phonons. That scattering would lower the lattice's part, above all where the spins are disordered. In our test at 300 K, MnF₂, MnO and MnTe, and NiO and Fe₂O₃ with a U, came out at 0.7 to 1.4 times their measured conductivities, but Cr₂O₃ at 3.4 times.", "The strongest bonds set the cubic forces' share, which says little of a loosely held atom.", "The carriers' medians are weighted by the heat that each mode carries, and that of the free path needn't be the product of the other two. These medians follow whichever modes still carry the heat, so more scattering can raise them.", "Branches are counted from the lowest at each wavevector.", "The phonons' mesh has 210 wavevectors, and a listed mode's share of the heat is that of all its equivalent wavevectors together. The modes nearest Γ also stand for the longer waves that the mesh misses, so their shares, and those of the lowest frequencies, depend on the mesh.", "Tunnelling between branches is in the conductivity, and is left out of the shares of the heat and of the medians.", "The heat capacity and the diffusivity too are the vibrations' alone.", "Wavevectors q are in the reciprocal axes of the conventional cell.", "The values leave out spin–orbit coupling.", "The remaining notes are on the crystal's structure and ground state.", "In our tests on oxides of divalent Mn or Ni, the gap in r²SCAN with a U was mostly too narrow, by up to 1.8 eV.", "r²SCAN+U can choose the wrong magnetic order, or give one to a crystal that really has none."], "caution": "The crystal's structure or ground state is in some doubt; see the notes after the results.", "values": {"conductivity_W_per_m_K": 3.0, "conductivity_by_axis_W_per_m_K": {"a": 2.7, "b": 2.9, "c": 3.5}, "isotopically_pure_conductivity_W_per_m_K": 3.0, "conductivity_in_100_nm_grains_W_per_m_K": 2.5, "conductivity_by_axis_within_one_100_nm_grain_W_per_m_K": {"a": 2.1, "b": 2.5, "c": 3.0}, "frequency_below_which_heat_is_carried_in_100_nm_grains_cm-1": {"50%": 70, "90%": 395}, "percent_of_heat_by_the_lowest_three_branches_in_100_nm_grains": 61, "lattice_thermal_diffusivity_mm2_per_s": 0.87, "isochoric_heat_capacity_MJ_per_m3_K": 3.47, "heat_carriers": {"median_free_path_nm": 17, "median_speed_km_per_s": 2.8, "median_lifetime_ps": 5.9, "percent_of_heat_capacity_that_carries_half_the_heat": 0.55}, "frequency_below_which_heat_is_carried_cm-1": {"50%": 59, "90%": 331}, "percent_of_heat_by_frequency_cm-1": {"0 to 50": 41, "50 to 100": 34, "100 to 150": 6, "150 to 200": 4, "200 to 250": 2, "250 to 300": 2, "300 to 350": 2, "350 to 400": 2, "400 to 450": 2, "450 to 500": 1, "over 500": 5}, "percent_of_heat_by_branch": {"1": 26, "2": 25, "3": 18, "4": 3, "5": 4, "6": 1, "7 to 78": 22}, "modes_that_carry_the_most_heat": [{"branch": 3, "at": "q = (1/3, 0, 0)", "equivalent_wavevectors": 2, "frequency_cm-1": 35, "speed_km_per_s": 5.9, "lifetime_ps": 30, "percent_of_heat": 6.5}, {"branch": 1, "at": "q = (1/3, 0, 0)", "equivalent_wavevectors": 2, "frequency_cm-1": 18, "speed_km_per_s": 3.1, "lifetime_ps": 52, "percent_of_heat": 3.0}, {"branch": 2, "at": "q = (0, 0, 1/7)", "equivalent_wavevectors": 2, "frequency_cm-1": 33, "speed_km_per_s": 3.4, "lifetime_ps": 22, "percent_of_heat": 3.0}, {"branch": 1, "at": "q = (0, 0, 1/7)", "equivalent_wavevectors": 2, "frequency_cm-1": 28, "speed_km_per_s": 2.9, "lifetime_ps": 26, "percent_of_heat": 2.7}, {"branch": 2, "at": "q = (1/3, 1/5, 0)", "equivalent_wavevectors": 4, "frequency_cm-1": 42, "speed_km_per_s": 3.0, "lifetime_ps": 12, "percent_of_heat": 2.5}, {"branch": 2, "at": "q = (0, 1/5, 0)", "equivalent_wavevectors": 2, "frequency_cm-1": 39, "speed_km_per_s": 3.2, "lifetime_ps": 16, "percent_of_heat": 2.5}, {"branch": 3, "at": "q = (0, 0, 1/7)", "equivalent_wavevectors": 2, "frequency_cm-1": 58, "speed_km_per_s": 5.7, "lifetime_ps": 6.2, "percent_of_heat": 2.4}, {"branch": 1, "at": "q = (1/3, 1/5, 0)", "equivalent_wavevectors": 4, "frequency_cm-1": 39, "speed_km_per_s": 2.9, "lifetime_ps": 11, "percent_of_heat": 2.2}], "heat_capacity_weighted_anharmonic_linewidth_percent_of_frequency": 3.7, "cubic_forces_at_classical_thermal_displacements_percent_of_harmonic": 21, "four_phonon_percent_of_heat_carrying_phonons_scattering": 9, "tunnelling_percent_of_conductivity": 26}, "structure": {"cell": {"a": 18.773, "b": 5.912, "c": 5.131, "beta": 89.84}, "sites": [["Mg", "8f", 0.228, 0.1425, 0.2459], ["Ni", "4e", 0, 0.1424, 0.25], ["Ta", "8f", 0.1144, 0.3335, 0.7451], ["O", "8f", 0.0582, 0.1216, 0.5859], ["O", "8f", 0.0694, 0.3875, 0.0832], ["O", "8f", 0.1858, 0.3974, 0.4563], ["O", "8f", 0.1906, 0.1453, 0.8827]], "relaxed_in": "r²SCAN+U (U = 2.4 eV on Ni)", "starting_structure": "a calculated one from the Materials Project"}, "ground_state": {"method": "r²SCAN+U", "program": "dft", "energy_above_hull_meV_per_atom": 28, "magnetic_order": "ferromagnetic", "kind_of_order_is_decided_in_this_method": false}, "notes_on_the_results": {"notes": ["The conductivity would be 7% higher without four-phonon scattering, and unchanged in the relaxation-time approximation.", "Our own correction for the longest sound waves, which phono3py's mesh samples poorly, gives 11% of the conductivity.", "The grains' walls are taken to scatter every phonon. The conductivity in grains includes 0.79 W/(m K) of tunnelling, which was calculated again with the walls' scattering added to the modes' widths. The values by axis within one grain include tunnelling.", "Tunnelling isn't calculated again for the mean values without four-phonon scattering and with one isotope of each element, but is held at 0.79 W/(m K).", "By the fitted force constants, the lowest optical mode at Γ is 85 cm⁻¹, moving the atoms mostly along c, with 85% of its kinetic energy on Ta and 13% on O; and the lowest mode of the waves that double the cell, at the zone-boundary point q = (1, 0, 0), is 48 cm⁻¹, moving the atoms mostly along c, with 67% of its kinetic energy on Ta, 17% on O and 14% on Ni. A mode can be low because its atoms are heavy, so these shares needn't show which atom is held most loosely.", "A separate calculation of its harmonic spectrum, by frozen waves, found no imaginary mode at its own wavevectors.", "The remaining notes are on the crystal's structure and ground state.", "The magnetic order is undecided, since the lowest states are too close to rank with confidence."]}, "run_times": {"this_property": ["Drawing of randomly displaced supercells: 3 s on 4 vCPUs (Intel Xeon).", "r²SCAN+U single point, 46 runs (spin-polarised): from 34 s (78 atoms, 4 k-points) to 5.0 min (104 atoms, 3 k-points) on 4 vCPUs, summing to 95 min.", "r²SCAN+U single point, 22 runs (spin-polarised): from 16 s (78 atoms, 4 k-points) to 66 s (130 atoms, 4 k-points) on 16 vCPUs, summing to 12 min.", "r²SCAN+U single point, 6 runs (spin-polarised): from 3 s (78 atoms, 2×2×2 k-mesh) to 4 s (130 atoms, 4 k-points) on one H100 GPU, summing to 24 s.", "PBEsol+U single point, 2 runs (26 atoms, spin-polarised): 18 s (36 k-points) and 40 s (128 k-points) on 4 vCPUs (Intel Xeon 6975P-C).", "PBEsol+U relaxation (26 atoms, 36 k-points, spin-polarised, 6 steps): 22 s on 4 vCPUs (Intel Xeon 6975P-C).", "PBEsol+U single point with band energies, 3 runs (26 atoms, 128 k-points, spin-polarised): from 41 s (bands at 20 k-points) to 2.3 min (bands at 62 k-points) on 4 vCPUs (Intel Xeon), summing to 3.8 min.", "PBEsol+U DFPT permittivity and Born charges with their ground state (26 atoms, 36 k-points, 192-point k-mesh for the field's response in a reduced basis, spin-polarised): 3.8 min on 32 vCPUs (Intel Xeon).", "phono3py and FourPhonon, phonon Boltzmann transport with three-phonon scattering and randomly sampled four-phonon processes, after a fit of force constants to given forces (26 atoms, 210 three-phonon q-points): 8.2 min on 16 vCPUs (Intel Xeon).", "Together these used 14 vCPU-hours and 24 s of an H100."]}}